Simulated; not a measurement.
{"series": "The residual resistivity of Mo (bcc) with Sb on sites of Mo", "what_changes": "their number", "about": "These values are gathered from the members' own records, and the series may have further members that aren't given here. A pair of members is compared in the methods that have both. The methods disagree on it if two put it in opposite orders, each by more than any stated margin, and it's otherwise too close to tell if one is within that margin. Signs are counted likewise. A percentage is null where the mean size is within the margin. Agreement between methods doesn't show that they're right.", "quantities": [{"quantity": "the residual resistivity, in µΩ·cm", "methods_and_checks": ["The Kubo–Greenwood formula on plane-wave DFT in VASP, with our own extrapolation from an added scattering rate η to none, in three random supercells of about 200 sites, with their atoms at rest after relaxations by a learned potential and then PBEsol. The cells' scatter leaves a value unsure by several per cent or more, in all the methods alike, so close members' order is unsure. We didn't calculate whether a crystal would hold so much disorder. We compared about 680 of our results with about 3 defects for each 100 sites, in PBEsol, with the dilute limit by another method and program, which they needn't match exactly. In hosts with ample carriers, about 530 defects with no spin gave a median of 0.99 times that limit, with four fifths between 0.78 and 1.22 times, and all between 0.3 and 2.5. Another 70 weak scatterers, whose limit is under 5 µΩ·cm, gave 0.8 to 2.3 times, and 34 that were run with spin 0.2 to 1.9. In semimetals and other hosts with few carriers, 46 gave 0.1 to 3.3 times. That leaves out the cases that we call unresolved and ten whose guests lay in another place, and no larger amount was compared. The functionals share these errors, so their spread is no bound on them. This method narrowly passed its lab check on crystals. r²SCAN (or PBEsol, for three with moments) was off by a factor of 1.32 on average, where our limit for passing is 1.35, against the measured residual resistivities of 21 crystals with 2 to 26% of vacancies or solutes. It gave 0.6 to 1.3 times the measured value, but 3.5 times for one nitride whose perfect crystal is unstable. It put in the right order all ten pairs that differ only in amount, and whose measured values differ by over 20%. None had interstitials or exchanged atoms, and none was of NiAl, TiN, Ru, Mo, Rh or Ir."], "members": [{"member": "3.0 for each 100 of all its sites", "r²SCAN": 23.8, "PBEsol": 23.1, "LDA": 23.0}, {"member": "12.0 for each 100 of all its sites", "r²SCAN": 108.0, "PBEsol": 99.8, "LDA": 98.1}], "agreement": {"margin": 2.0, "all methods": {"on_each_member's_sign": {"agree": 2, "disagree": 0}, "on_each_pair's_order": {"agree": 1, "disagree": 0}}, "PBEsol against r²SCAN": {"on_each_member's_sign": {"agree": 2, "disagree": 0}, "on_each_pair's_order": {"agree": 1, "disagree": 0}, "mean_difference": -4.45, "mean_absolute_difference_as_percent_of_the_mean_size": 6.8, "mean_absolute_difference_in_changes_between_members_as_percent_of_their_mean_size": 8.9}, "LDA against r²SCAN": {"on_each_member's_sign": {"agree": 2, "disagree": 0}, "on_each_pair's_order": {"agree": 1, "disagree": 0}, "mean_difference": -5.35, "mean_absolute_difference_as_percent_of_the_mean_size": 8.1, "mean_absolute_difference_in_changes_between_members_as_percent_of_their_mean_size": 10.8}}}]}